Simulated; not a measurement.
{"formula": "CsAgBeF4", "space_group": "P2_1/m", "property": "spin–orbit splittings at the band edges", "method": {"name": "r²SCAN with spin–orbit coupling", "program": "dft", "known_error": "In our tests on 11 semiconductors with no atom heavier than tellurium, r²SCAN's split-off energies were typically 5% under the measured ones (in Carrier and Wei, arXiv:cond-mat/0403409), while its gaps are usually too narrow, and its spin splittings have had only one test against measurement (Sakano et al., arXiv:1205.3005)."}, "notes": ["The bands, and so the gap, were made self-consistent with spin–orbit coupling, with no atom moved.", "The crystal has an inversion, which with time reversal keeps every level twofold, so no band's spins are split.", "Coordinates of k are in the reciprocal axes of the conventional cell.", "The remaining notes are on the crystal's structure and ground state.", "r²SCAN puts Cu's and Ag's filled d levels too high, so such a compound's gap is typically 1 to 2 eV too narrow, and can close."], "values": {"r²SCAN_gap_without_the_coupling_eV": 3.18, "r²SCAN_gap_with_the_coupling_eV": 3.11, "valence_top_at": "near k = (0.5, 0.42, −0.08)", "conduction_bottom_at": "Γ", "valence_spin_splitting_meV": 0, "valence_spin_splitting_coefficient_α_eV_Å": 0, "conduction_spin_splitting_meV": 0, "conduction_spin_splitting_coefficient_α_eV_Å": 0}, "structure": {"cell": {"a": 5.132, "b": 5.587, "c": 7.928, "beta": 97.2}, "sites": [["Cs", "2e", 0.2402, 0.25, 0.1212], ["Ag", "2e", 0.8202, 0.25, 0.4892], ["Be", "2e", 0.3521, 0.25, 0.6931], ["F", "2e", 0.3054, 0.25, 0.4945], ["F", "2e", 0.6515, 0.25, 0.7526], ["F", "4f", 0.2268, 0.021, 0.7583]], "relaxed_in": "r²SCAN", "starting_structure": "a calculated one from the Alexandria database"}, "ground_state": {"method": "r²SCAN", "program": "dft", "energy_above_hull_meV_per_atom": 1, "magnetic_order": "none"}, "notes_on_the_results": {"notes": ["Without the coupling, neither edge is a threefold level that lies clear of the other bands, so no split-off energy is given."]}, "run_times": {"this_property": ["r²SCAN+SOC single point with band energies (14 atoms, 40 k-points, with a search for the band edges over many further k-points): 16 s on 16 vCPUs (Intel Xeon)."]}}